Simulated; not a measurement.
{"formula": "Pb7Cl2F12", "space_group": "P-6", "property": "Pockels effect", "method": {"name": "r²SCAN perturbation theory for χ⁽²⁾, the Raman tensors, the Born charges and the vibrations at Γ, in a clamped cell at 0 K and at low optical frequency", "program": "The DFT code, with our own scripts for combining those by Veithen, Gonze and Ghosez's formula", "known_error": "In our tests of χ⁽²⁾, from which the electrons' part follows, on 17 crystals with gaps over 1.5 eV in r²SCAN, a main entry was typically 15% from the one measured with infrared light and at worst 3 times it, in NaNO₂, and small entries were far rougher."}, "notes": ["The electrons' response keeps r²SCAN's own gap, which is about 4.7 eV on its k-mesh, though a mesh can miss the band edges. The electrons' part of r doesn't rest on the vibrations, and is given for its own best directions.", "The values leave out spin–orbit coupling.", "The remaining notes are on the crystal's structure and ground state.", "Without spin–orbit coupling, the gap in r²SCAN of a halide of Tl or Pb is typically about 10% too narrow.", "With spin–orbit coupling a gap in r²SCAN is usually too narrow, so it needn't be nearer the real one than the gap without."], "values": {"largest_r_pm_per_V": null, "largest_n3r_pm_per_V": null, "largest_n3r_over_the_permittivity_along_the_field_pm_per_V": null, "largest_electrons_part_pm_per_V": 0.11, "refractive_indices_for_light_polarised": {"across c": 1.906, "along c": 1.948}}, "structure": {"cell": {"a": 10.253, "c": 3.972}, "sites": [["Pb", "1a", 0, 0, 0], ["Pb", "3j", 0.4147, 0.1069, 0], ["Pb", "3k", 0.1132, 0.7143, 0.5], ["Cl", "1c", "1/3", "2/3", 0], ["Cl", "1f", "2/3", "1/3", 0.5], ["F", "3j", 0.1135, 0.278, 0], ["F", "3j", 0.432, 0.3836, 0], ["F", "3k", 0.0374, 0.4254, 0.5], ["F", "3k", 0.2073, 0.1302, 0.5]], "relaxed_in": "r²SCAN", "starting_structure": "a measured one from the Crystallography Open Database"}, "ground_state": {"method": "r²SCAN", "program": "dft", "energy_above_hull_meV_per_atom": 0, "magnetic_order": "none"}, "notes_on_the_results": {"notes": ["No r is given. A vibration at Γ is imaginary, at 41i cm⁻¹, so in r²SCAN the crystal would distort, unless zero-point motion or heat holds it. The ions' response is given only at a minimum. That vibration's kinetic energy is 82% Pb and 17% F. Moving the atoms along the vibration at 41i cm⁻¹ would lower the space group to P3."]}, "run_times": {"this_property": ["r²SCAN DFPT Raman tensors and χ⁽²⁾ with their ground state (21 atoms, 16 k-points, 20-point k-mesh for the density and further k-points of its own for the field's response): 1.7 min on 16 vCPUs (AMD EPYC).", "r²SCAN DFPT Γ-point phonons, permittivity and Born charges with their ground state (21 atoms, 54 k-points, further k-points of its own for the field's response): 71 s on 16 vCPUs (AMD EPYC).", "Together these used 46 vCPU-minutes."]}}